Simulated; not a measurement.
{"formula": "La2Ag2Zn", "space_group": "C2/m", "property": "relaxed structure and formation energy", "method": {"name": "r²SCAN", "program": "dft", "known_error": "On alloys and other crystals with few anions or none in our tests, it missed measured formation enthalpies by 0.05 eV per atom and volumes by 1.5% on average. Its competing phases and elements may have used any of our builds. Put on one zero, their energies agreed within 0.13 meV per atom in nine of ten, but about one magnetic run in fifty ended in another state."}, "notes": ["A learned potential took the relaxation's first steps, and DFT finished it. No distortion of lower symmetry was looked for, except any that an order of spins or orbitals brings, so the crystal may be unstable against one.", "The hull is built from a list of measured and predicted phases of these elements, in the same method. Most of those were relaxed by a learned potential and then loosely by DFT, which in a few left the potential's cell as it was.", "In our tests the cohesive energies of 22 transition metals missed by 0.4 eV per atom on average, and a compound carries its elements' errors in proportion.", "The states at the Fermi level are averaged over about 0.1 eV.", "A label such as La1 counts that element's sites, in the structure's order.", "The formation energy is relative to double hcp La, fcc Ag and hcp Zn.", "Our list of phases has no other structure of this formula, so none was compared."], "caution": "Some of these results are doubtful; see the notes after them.", "values": {"formation_energy_eV_per_atom": -0.294, "energy_above_hull_meV_per_atom": 25, "cohesive_energy_eV_per_atom": 3.31, "band_gap_eV": 0.0, "states_at_fermi_level_per_eV_per_atom": 0.92, "unenhanced_sommerfeld_coefficient_mJ_per_K2_per_mol_of_atoms": 2.18, "density_g_per_cm3": 7.24, "volume_Å3_per_atom": 25.65, "magnetic_order": "ferromagnetic", "kind_of_order_is_decided_in_this_method": false, "net_moment_μB_per_formula_unit": 0.21, "dimensions_of_bonding": 3, "is_polar": false, "nearest_neighbours_Å": {"Ag–Zn": 2.65, "La–Ag": 3.17, "La–Zn": 3.2}, "neighbours": {"La1": "4 Zn (2 at 3.20, 1 at 3.24 and 1 at 3.37 Å), 7 Ag at 3.22 to 3.38 Å and 4 La (1 at 3.75, 1 at 3.85 and 2 at 4.10 Å)", "La2": "6 Ag at 3.17 to 3.42 Å, 2 Zn at 3.40 Å and 6 La at 3.85 to 4.10 Å", "Ag1": "3 Zn (2 at 2.65 and 1 at 2.98 Å), 1 Ag at 2.89 Å and 6 La (2 at 3.22, 2 at 3.28 and 2 at 3.38 Å)", "Ag2": "1 Zn at 2.74 Å, 1 Ag at 2.83 Å and 7 La at 3.17 to 3.42 Å", "Zn": "4 Ag (2 at 2.65, 1 at 2.74 and 1 at 2.98 Å) and 6 La at 3.20 to 3.40 Å"}, "lowest_mixture_of_other_formulas": [{"formula": "LaAgZn", "space_group": "Imm2", "share_of_atoms": 0.6, "formation_energy_eV_per_atom": -0.352, "structure_is_by_analogy": true}, {"formula": "LaAg", "space_group": "Pnma", "share_of_atoms": 0.4, "formation_energy_eV_per_atom": -0.268, "structure_is_by_analogy": true}], "energy_above_that_mixture_meV_per_atom": 25}, "structure": {"cell": {"a": 10.924, "b": 4.6, "c": 11.35, "beta": 115.93}, "sites": [["La", "4i", 0.0236, 0, 0.3459], ["La", "4i", 0.1963, 0, 0.114], ["Ag", "4i", 0.3529, 0, 0.4353], ["Ag", "4i", 0.4888, 0, 0.1196], ["Zn", "4i", 0.2731, 0, 0.6547]], "relaxed_in": "r²SCAN", "before_relaxation": {"source": "a calculated one from the Alexandria database", "space_group": "C2/m", "cell": {"a": 11.012, "b": 4.639, "c": 11.285, "beta": 115.8}, "sites": [["La", "4i", 0.023, 0, 0.3452], ["La", "4i", 0.1933, 0, 0.1128], ["Ag", "4i", 0.3539, 0, 0.434], ["Ag", "4i", 0.4846, 0, 0.1192], ["Zn", "4i", 0.2739, 0, 0.6565]]}}, "notes_on_the_results": {"notes": ["The magnetic order is undecided, since a rougher run with opposed spins, which are slight within the atomic spheres, ended near or below parallel spins and wasn't followed up. DFT often gives a metal weak moments that the real one lacks, so this one's may not be real."]}, "run_times": {"relaxation_and_ground_state": ["The learned potential PET-MAD, first guess at the structure, which DFT may not use (10 atoms): 12 s on 4 vCPUs (AMD EPYC).", "r²SCAN single point, 2 runs (10 atoms): 9 s (128 k-points, light settings) and 43 s (40 k-points, spin-polarised) on 4 vCPUs (AMD EPYC).", "r²SCAN single point, 9 runs (spin-polarised): from 14 s (10 atoms, 128 k-points, light settings) to 98 s (20 atoms, 64 k-points, light settings) on 16 vCPUs (AMD EPYC), summing to 5.8 min.", "r²SCAN relaxation (10 atoms, 192 k-points, spin-polarised, 6 steps): 73 s on 16 vCPUs (AMD EPYC).", "r²SCAN single point with band energies (10 atoms, 450 k-points, bands at 278 k-points, spin-polarised): 99 s on 16 vCPUs (AMD EPYC).", "Together these used 2.4 vCPU-hours."]}}